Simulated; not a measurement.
{"formula": "La6IrS5", "space_group": "C2/m", "property": "Mössbauer parameters", "of": {"nucleus": "193Ir"}, "method": {"name": "r²SCAN+rVV10", "program": "dft", "known_error": "These runs use's own PAW data, which differ from the ground state's."}, "notes": ["Spin–orbit coupling is left out, which can move the gradients at and beside Ir. In our tests it moved some heavy elements' by next to nothing, and Bi's in Bi₂Se₃ by over half.", "Where the asymmetry is near 1, the signs and Vzz's axis say little."], "structure": {"cell": {"a": 7.247, "b": 12.508, "c": 7.22, "beta": 109.54}, "sites": [["La", "4i", 0.2457, 0, 0.7523], ["La", "8j", 0.2451, 0.1636, 0.2457], ["Ir", "2a", 0, 0, 0], ["S", "2d", 0, 0.5, 0.5], ["S", "4g", 0, 0.3336, 0], ["S", "4h", 0, 0.1705, 0.5]], "relaxed_in": "r²SCAN+rVV10", "starting_structure": "a calculated one from the Alexandria database"}, "values": {"sites": {"Ir": {"isomer_shift_mm_per_s": 3.7, "quadrupole_splitting_mm_per_s": 0.57, "Vzz_1e21_V_per_m2": 3.23, "asymmetry": 0.94, "Vzz_axis": "at 49° to its shortest bond (to La)"}}}, "ground_state": {"method": "r²SCAN+rVV10", "program": "dft", "energy_above_hull_meV_per_atom": 10, "magnetic_order": "none"}, "notes_on_the_results": {"notes": ["The parameters are for atoms at rest. Velocities are for the γ ray of 73 keV. The splitting has the sign of eQVzz, for the ground level's tabulated quadrupole moment Q of +751 mb (Stone, IAEA, INDC(NDS)-0833, 2021).", "At Ir, a coarser mesh of k-points changes the quadrupole splitting by 0.10 mm/s.", "By Löwdin's projections in the DFT code, Ir's d orbitals hold 8.12 electrons, and dxy + dx²−y² − (dxz + dyz)/2 − dz² is 0.00, with z along the axis of Vzz. These counts move charge from anions to cations, so they compare only between sites with like neighbours, and to about 0.03 electron. A positive imbalance makes Vzz more positive, but uneven p orbitals, which aren't counted, often outweigh it.", "The isomer shift is against Ir metal, from the density at the nucleus by a straight line that is fitted to the measured shifts of 7 sites. So few sites make the known error itself unsure, and five of them are complex ions, which we calculated in salts of our own choice."]}, "run_times": {"this_property": ["r²SCAN+rVV10 single point with electric field gradients (12 atoms, 600 k-points): 1.7 min on 4 vCPUs (Intel Xeon).", "r²SCAN+rVV10 single point with electric field gradients on a coarser k-mesh as a check (12 atoms, 288 k-points): 56 s on 4 vCPUs (Intel Xeon).", "r²SCAN+rVV10 single point (12 atoms, 288 k-points): 16 s on 16 vCPUs (AMD EPYC).", "Together these used 15 vCPU-minutes."]}}